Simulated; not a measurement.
{"subject": "Diffusion of one Ag adatom on Ti(0001) under 1.5% of biaxial compression", "series": ["Adatoms on Ti(0001) under 1.5% of biaxial compression, in which the adatom changes", "Ag adatoms on Ti(0001), under strain, in which the biaxial strain changes"], "substrate": "The cell has Ti₆₄ and one adatom, in 11.43 × 11.43 Å at 60°, and is 22.2 Å high. It was cut from the hcp crystal (a = 2.901 Å in PBEsol, and r²SCAN+rVV10's c/a of 1.580), with close-packed rows along x, and its lowest 32 atoms are held. In PBEsol the slab's moments of over 0.3 μB are all parallel. The clean slab was relaxed in each semilocal method, also from one random shake, which found nothing lower by over 0.02 eV. No other reconstruction was tried, whatever the real face does.", "method": {"PBEsol": "Plane-wave PAW in the DFT code, with a cutoff of 420 eV (the middle of a smooth one), 3 × 3 k-points centred on Γ, Gaussian smearing of 0.15 eV extrapolated to zero, and a dipole correction. Spin is collinear, with a free moment. Each site and saddle is converged to 0.03 eV/Å on DFT's own forces, and each saddle's DFT curvature along its path is negative or nearly zero, unless a doubt says otherwise. Forces had an SCF tolerance of 1e-6 eV an atom, which is looser than the default. Each energy had the default, and the program's search for lower electronic states. In a magnetic slab that search keeps the order of the slab's moments.", "r²SCAN+rVV10": "Converged in the same way at its own lattice constant (+0.9%), with a cutoff of 450 eV. PBEsol's points didn't give its barriers, so it had a search of its own, from those paths.", "RPBE": "Converged in the same way at its own lattice constant (+2.3%), with a cutoff of 420 eV. PBEsol's points didn't give its barriers, so it had a search of its own, from those paths.", "search": "The learned potential PET-MAD-S v1.6.0 and then PET-OMAD-S v1.0.0, corrected to this case's 14 PBEsol points, proposed the structures. From 6 unlike places it found 1 site and traced 1 path between sites, and 2 exchanges with one surface atom, of which DFT followed the lowest if it came within about 0.6 eV of the hops. Every energy here is DFT's, but which sites a saddle joins, and the stability of each point in other directions, rest on that corrected potential. An exchange that DFT didn't follow can still end far below the adatom's lowest site.", "left_out": "The energies have no zero-point or thermal part, and no spin–orbit coupling. The cell is neutral, and the surface has no defects but those named."}, "known_errors": ["No measurement on a strained, capped, alloyed or partly covered metal was compared. Against 87 measured barriers on flat faces, mostly of metals, r²SCAN+rVV10's median error is 26% (0.08 eV), more often too high than too low, which misses our mark of 20%. Between cases that share an adatom or a substrate and differ by over 0.1 eV, it has the right order in 169 of 186 pairs, with a mean error of 47% of the mean difference. The measurements have errors too, and those of different laboratories sometimes differ severalfold. On the 67 that all three have, the median errors are 25% in r²SCAN+rVV10, 26% in PBEsol and 19% in RPBE.", "Against 26 measured adsorption energies of metal atoms, nearly all on metals, r²SCAN+rVV10's median error is 26% (0.53 eV; always guessing the measured median gives 15%), and it binds too strongly in 21. That misses our mark of 10%.", "A harder search from other starts, begun on another potential, was made for 24 random cases of this sort. It changed none of 31 barriers by over 0.03 eV, and 2 more had a value in only one of the searches. Rearranged structures are only met by chance, and it met one over 0.1 eV below the usual search's lowest in 1 of those cases. In one its lowest site was 1.6 eV (20%) higher.", "In 15 random cases on flat metals, two more layers with a finer k-mesh and more vacuum changed barriers by a mean of 0.01 eV (2% of their mean size) and at most 0.03 eV, and adsorption energies by a mean of 0.04 eV (1% or less of their mean size) and at most 0.14 eV. In 1 case the larger cell gave no barrier. In one more the two cells' lowest sites were unlike structures, 2.8 eV apart.", "In 11 random cases on flat metals, a wider cell changed barriers by a mean of 0.01 eV (3% of their mean size) and at most 0.07 eV, and adsorption energies by a mean of 0.04 eV (1% of their mean size) and at most 0.11 eV. In one more the two cells' lowest sites were unlike structures, 1.1 eV apart."], "meanings": "An adsorption energy is from the clean slab and the free atom, and is negative where the atom binds. A barrier for hopping is the highest saddle on the lowest route that was found from the adatom's lowest site to a copy of it, less that site's energy. A structure counts as rearranged, and not as a site, if an atom of the slab has left its place, or if the adatom lies over 2 Å below where it would touch the slab from above (by covalent radii).", "doubts": ["Some of these results are doubtful; see the notes after them."], "energies_eV": {"barrier for hopping, in the easiest direction": {"PBEsol": 0.037, "r²SCAN+rVV10": 0.026, "RPBE": 0.022}, "adsorption energy": {"PBEsol": -3.316, "r²SCAN+rVV10": -3.04, "RPBE": -2.424}}, "agreement_between_methods": ["The barrier for hopping spans 0.015 eV among these 3 methods, or 53% of their mean size.", "The adsorption energy spans 0.892 eV among these 3 methods, or 30% of their mean size.", "They agree on the sign of each energy that more than one of them gives."], "rates_per_second": {"about": "At 25, 100, 250 and 400 °C, for crossing one copy of that saddle from the site that its barrier counts from, by transition-state theory with no tunnelling or recrossing. Every method takes PBEsol's prefactors, which treat the adatom alone, on a held slab, as a quantum harmonic oscillator. The prefactors haven't been checked against measurements, and an error of 0.1 eV in a barrier changes a rate 49-fold at 25 °C and 5.6-fold at 400 °C.", "hopping, in the easiest direction": {"prefactor": "1.5e12, 1.5e12, 1.5e12, 1.5e12 (from vibrations of 1.4, 1.8 and 3.7 THz at the site, and 1.6 and 3.7 THz across the saddle)", "note": "The barrier is under 3 kT from 25 °C in PBEsol, r²SCAN+rVV10 and RPBE. The motion is then no longer by separate hops, and the rate is only a scale.", "PBEsol": "3.5e11, 4.7e11, 6.6e11, 7.9e11", "r²SCAN+rVV10": "5.4e11, 6.7e11, 8.4e11, 9.5e11", "RPBE": "6.4e11, 7.5e11, 9.2e11, 1.0e12", "fastest_over_slowest": "1.8, 1.6, 1.4, 1.3"}}, "routes_in_PBEsol": {"barrier for hopping, in the easiest direction": "Routes of this height span the whole plane. On the corrected potential one of them has 1 move, of 2.9 Å, and advances by (-2.9, 0.0) Å."}, "sites_and_saddles_in_PBEsol": {"lowest site": {"place": "an fcc hollow (above no atom of the second layer)", "nearest_neighbours_A": "2 Ti at 2.67, 1 Ti at 2.75", "height_over_the_clean_slab's_outermost_atom_A": 2.02, "most_displaced_atom_of_the_slab": "Ti, by 0.14 Å", "adatom's_Hirshfeld_moment_muB_along_the_top_layer's": 0.02, "change_in_the_work_function_eV": -0.15, "atoms_around_the_adatom_A": "Ag 0.00 0.00 0.00; Ti 1.49 0.68 -2.11; Ti -1.50 0.68 -2.11; Ti -0.01 -1.85 -2.03; Ti -0.01 3.06 -1.89; Ti 2.83 -1.82 -1.93; Ti -2.84 -1.82 -1.93"}, "saddle of the hop": {"energy_over_the_lowest_site_eV": 0.037, "place": "an hcp hollow (above an atom of the second layer)", "nearest_neighbours_A": "1 Ti at 2.67, 2 Ti at 2.72", "height_over_the_clean_slab's_outermost_atom_A": 2.05, "most_displaced_atom_of_the_slab": "Ti, by 0.11 Å", "adatom's_Hirshfeld_moment_muB_along_the_top_layer's": 0.02, "change_in_the_work_function_eV": -0.14, "adatom's_rough_share_of_the_motion_along_the_path": 0.68, "atoms_around_the_adatom_A": "Ag 0.00 0.00 0.00; Ti 0.00 1.59 -2.15; Ti 1.45 -0.96 -2.09; Ti -1.45 -0.96 -2.09; Ti 2.84 1.52 -1.97; Ti -2.84 1.52 -1.97; Ti 0.00 -3.41 -1.99"}}, "in_the_other_searches": {"r²SCAN+rVV10": {"lowest site": {"place": "an fcc hollow (above no atom of the second layer)", "nearest_neighbours_A": "1 Ti at 2.73, 2 Ti at 2.74", "size_of_the_adatom's_moment_muB": 0.19}, "saddle of the easiest hop": {"place": "0.3 Å from a bridge", "nearest_neighbours_A": "2 Ti at 2.68, 1 Ti at 2.97", "size_of_the_adatom's_moment_muB": 0.18}}, "RPBE": {"lowest site": {"place": "an fcc hollow (above no atom of the second layer)", "nearest_neighbours_A": "2 Ti at 2.79, 1 Ti at 2.84", "size_of_the_adatom's_moment_muB": 0.09}, "saddle of the easiest hop": {"place": "0.2 Å from a bridge", "nearest_neighbours_A": "2 Ti at 2.74, 1 Ti at 3.06", "size_of_the_adatom's_moment_muB": 0.09}}}, "clean_surface": {"work_function_eV": {"PBEsol": 4.54, "r²SCAN+rVV10": 4.06, "RPBE": 4.06}, "top_layer's_d_band_centre_from_the_Fermi_level_eV": {"PBEsol": {"Ti": 1.08}}, "largest_Hirshfeld_moment_of_an_atom_muB": {"PBEsol": 0.66, "r²SCAN+rVV10": 1.59, "RPBE": 1.11}}, "free_atom": {"moment_muB": {"PBEsol": 1.0, "r²SCAN+rVV10": 1.0, "RPBE": 1.0}}, "notes_on_the_results": {"doubts": ["For the lowest site, saddle of the hop and clean slab, the program warned in PBEsol that it couldn't confirm the electronic state as the lowest."]}, "run_times": ["r²SCAN+rVV10 relaxation of a bulk metal in the DFT code (2 atoms): 12 s on 8 vCPUs (AMD EPYC).", "r²SCAN+rVV10 relaxation of a clean slab (64 atoms): 1,261 s on 16 vCPUs (AMD EPYC).", "PBEsol relaxation of a bulk metal in the DFT code (2 atoms): 9 s on 8 vCPUs (AMD EPYC).", "PBEsol relaxation of a clean slab, 2 runs (64 atoms): 81 to 819 s each on 16 vCPUs (AMD EPYC, Intel Xeon).", "search for sites and paths on the learned potential PET-MAD-S v1.6.0 (65 atoms): 312 s on 8 vCPUs (Intel Xeon).", "PBEsol single points that steer the search in the DFT code, 3 runs (65 atoms): 18 to 21 s each on one H100.", "search for sites and paths on the learned potential PET-OMAD-S v1.0.0, corrected to the DFT points so far, 8 runs (65 atoms): 60 to 231 s each on 8 vCPUs (AMD EPYC, Intel Xeon).", "PBEsol points that settle a minimum, and its search for lower states, in the DFT code, 2 runs (65 atoms): 48 to 77 s each on one H100.", "PBEsol points that settle a saddle, and its search for lower states, in the DFT code (65 atoms): 50 s on one H100.", "PBEsol single point of a clean slab, with the search for lower states, in the DFT code (64 atoms): 470 s on 16 vCPUs (AMD EPYC).", "PBEsol states of a free atom in the DFT code (1 atoms): 9 s on 8 vCPUs (AMD EPYC).", "PBEsol single points for the adatom's vibrations in the DFT code, 2 runs (65 atoms): 29 to 37 s each on one H100.", "r²SCAN+rVV10 single point of a clean slab, with the search for lower states, in the DFT code (64 atoms): 1,100 s on 16 vCPUs (AMD EPYC 9755).", "r²SCAN+rVV10 states of a free atom in the DFT code (1 atoms): 28 s on 8 vCPUs (AMD EPYC).", "r²SCAN+rVV10 points that settle a saddle, and its search for lower states, in the DFT code (65 atoms): 71 s on one H100.", "r²SCAN+rVV10 points that settle a minimum, and its search for lower states, in the DFT code, 2 runs (65 atoms): 44 to 47 s each on one H100.", "r²SCAN+rVV10 single points that steer the search in the DFT code, 2 runs (65 atoms): 15 to 16 s each on one H100.", "RPBE relaxation of a bulk metal in the DFT code (2 atoms): 9 s on 8 vCPUs (AMD EPYC).", "RPBE relaxation of a clean slab, 2 runs (64 atoms): 89 to 348 s each on 16 vCPUs (AMD EPYC, Intel Xeon).", "RPBE single point of a clean slab, with the search for lower states, in the DFT code (64 atoms): 494 s on 16 vCPUs (Intel Xeon).", "RPBE states of a free atom in the DFT code (1 atoms): 10 s on 8 vCPUs (AMD EPYC).", "RPBE points that settle a saddle, and its search for lower states, in the DFT code (65 atoms): 78 s on one H100.", "RPBE points that settle a minimum, and its search for lower states, in the DFT code, 2 runs (65 atoms): 44 to 48 s each on one H100.", "RPBE single points that steer the search in the DFT code (65 atoms): 21 s on one H100."]}